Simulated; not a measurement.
{"material": "amorphous Bi₆₇W₃₃ oxide", "nominal_atomic_percent": {"Bi": 22.37, "O": 66.61, "W": 11.02}, "how_its_cells_were_made": "The learned potential PET-MAD-S 1.6 cooled 6 melts of about 100 atoms (starting temperature 4000 to 4400 K) at 88 to 98 K/ps, with its pressure corrected to DFT's, to 45% of their starting temperature, and then to 300 K in a few ps. VASP, in r²SCAN+rVV10 without spin, then relaxed each glass's atoms and volume at 0 K. Springs kept the hot anions from pairing. So fast a quench leaves more disorder than a real glass has, and the composition may really crystallise or unmix.", "cell": "Number 1 of 6. One cell's values scatter about the glass's.", "atoms_in_the_cell": {"Bi": 22, "O": 66, "W": 11}, "structure": {"method": "A learned potential's quench, last relaxed in r²SCAN+rVV10 by our DFT code.", "cubic_cell_side_angstrom": 11.641, "positions_angstrom": {"Bi": [[6.3, 7.74, 5.58], [2.82, 0.51, 9.83], [3.17, 5.67, 9.22], [0.14, 3.86, 9.83], [1.76, 2.21, 3.15], [8.68, 10.08, 8.61], [0.35, 6.09, 0.95], [2.22, 7.58, 6.22], [8.64, 6.19, 8.94], [10.33, 1.78, 6.04], [2.6, 9.14, 0.71], [4.75, 4.3, 5.55], [10.02, 3.26, 2.99], [7.11, 5.64, 2.99], [0.36, 10.69, 3.4], [6.72, 1.26, 7.42], [3.72, 10.29, 3.93], [11.61, 0.38, 11.58], [6.42, 10.06, 2.16], [10.4, 6.6, 4.69], [8.71, 4.35, 0.06], [6.77, 1.65, 3.72]], "O": [[11.05, 4.36, 0.24], [8.91, 9.38, 10.68], [4.01, 4.01, 3.54], [0.28, 8.62, 7.1], [11.19, 9.61, 1.13], [1.95, 10.56, 8.27], [6.95, 4.13, 4.65], [5.02, 2.95, 8.9], [2.01, 3.93, 8.24], [8.5, 8.68, 1.9], [8.3, 0.16, 6.54], [5.82, 1.79, 5.66], [7.71, 0.35, 10.06], [1.95, 11.15, 11.47], [3.49, 6.84, 1.22], [5.31, 6.12, 4.42], [2.27, 3.21, 5.43], [6.05, 7.98, 0.88], [8.22, 3.06, 6.89], [11.47, 3.71, 6.87], [9.36, 2.22, 0.17], [2.26, 0.24, 3.63], [8.98, 1.86, 4.24], [4.18, 9.91, 1.83], [9.77, 8.21, 8.44], [6.73, 5.85, 11.0], [1.66, 6.99, 8.3], [0.34, 1.06, 1.85], [1.3, 10.18, 5.46], [1.81, 9.32, 2.7], [5.39, 10.86, 7.68], [4.21, 1.7, 11.27], [0.78, 0.91, 6.88], [1.97, 4.75, 2.0], [4.07, 8.32, 7.63], [10.54, 11.24, 5.53], [7.89, 11.07, 3.86], [10.8, 5.8, 2.75], [9.87, 9.15, 4.23], [0.74, 5.93, 5.78], [11.63, 2.21, 4.31], [10.76, 10.8, 8.2], [9.37, 5.68, 7.01], [4.33, 7.32, 10.43], [0.35, 8.66, 10.19], [1.62, 5.22, 10.6], [3.13, 5.57, 6.55], [9.06, 4.24, 9.61], [10.01, 7.11, 0.22], [1.11, 1.84, 10.44], [5.27, 5.37, 1.75], [6.71, 5.38, 7.06], [6.9, 2.87, 11.11], [2.72, 6.65, 3.85], [5.32, 11.58, 3.46], [5.96, 8.82, 3.85], [7.93, 3.73, 2.29], [8.1, 9.21, 6.27], [9.04, 11.24, 0.79], [6.58, 8.74, 9.02], [10.94, 6.12, 9.24], [8.02, 6.58, 4.94], [9.61, 4.53, 4.78], [4.37, 4.59, 11.1], [4.17, 10.15, 10.13], [6.71, 0.88, 1.21]], "W": [[8.08, 0.9, 0.08], [0.62, 10.8, 7.09], [4.99, 9.44, 8.69], [8.08, 4.66, 6.11], [5.17, 3.05, 10.65], [1.45, 4.32, 6.54], [3.42, 5.58, 2.66], [5.3, 6.6, 0.15], [9.65, 8.84, 0.59], [11.58, 7.78, 8.77], [8.92, 10.36, 5.14]]}}, "density": {"method": "The volume that VASP's r²SCAN+rVV10 gave after the learned potential's quench.", "known_error": "It was 4% from the measured density (root mean square) in 45 oxide glasses and dense films.", "g_per_cm3": 8.08}, "thermal_conductivity": {"method": "Calculated by the harmonic theory of Allen and Feldman, in r²SCAN+rVV10 without spin, by our plane-wave PAW DFT code. That relaxed the cell's atoms again at its volume, to 0.003 eV/Å, and found its force constants by perturbation theory, at 500 eV and Γ. They were interpolated to 4×4×4 wavevectors, with the long-ranged forces of the Born charges. A mode's diffusivity sums its couplings to the others by the heat flux, and we gave that sum's delta function a Gaussian's standard deviation of 0.89 meV, which is four spacings of the lower half of the modes. The modes have Bose–Einstein statistics, and the structure is frozen at every temperature. Anharmonicity, the long free paths of sound waves, any electrons' heat and a film's interfaces are left out.", "known_error": "It usually reads low, and it failed its check on films. For about 55 bulk oxide glasses at room temperature, it gave a median 0.8 of the measured value, and 0.65 to 1.1 for eight in ten. About a quarter of those were measured as diffusivities, which we multiplied by our own heat capacities. For 19 oxide and nitride films the median was 0.8 too, but that range was 0.5 to 1.6, and it predicted the changes between one laboratory's films no better than assuming none. In–Zn and In–Ga–Zn oxides read 0.45 to 0.75, and no oxide of Hf or Zr could be checked. Other temperatures are nearly unchecked, and the cold values can be much lower still, as Si₃N₄'s was at 100 K.", "at_300_k_w_per_m_k": 0.485, "along_x_y_and_z_at_300_k_w_per_m_k": [0.524, 0.471, 0.46], "by_temperature_w_per_m_k": {"100 K": 0.286, "150 K": 0.364, "200 K": 0.419, "250 K": 0.458, "300 K": 0.485, "400 K": 0.52, "500 K": 0.54, "600 K": 0.552}}, "dielectric_response": {"method": "Perturbation theory in r²SCAN+rVV10 by our DFT code, on a shifted 2×2×2 mesh, with the ions' part from the harmonic modes at Γ. One soft mode can dominate that part in a cell.", "known_error": "These weren't themselves checked against measurements. In 356 oxide cells both constants were a median 2% above those of a method in VASP, whose static constant erred by about 25% against measured oxides. That one was 1.6 to 1.8 times too high for five of nine films with much La or Zr, and only 0.4 to 0.6 of the four highest measured constants, those of Nb₂O₅, SrTa₂O₆, LaLuO₃ and a bismuth borate.", "electronic_dielectric_constant": 4.82, "static_dielectric_constant": 27.8, "mean_born_charges_e": {"Bi": 4.39, "O": -2.35, "W": 5.35}}, "run_times": ["r²SCAN+rVV10 relaxation, perturbation theory with a field and Allen–Feldman sums in our DFT code (99 atoms): 921 s on 16 vCPUs (AMD EPYC)."]}